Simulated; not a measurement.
{"formula": "SrHfSi3O9", "space_group": "P-6c2", "property": "point defect", "of": {"defect": "Si on Hf's site"}, "method": {"name": "r²SCAN supercell at one k-point, searched from several starting structures in PBEsol, relaxed in VASP, given its energies by single points in our DFT code, corrected for its size, and set against HSE06's band edges", "program": "VASP 6.6.1 for the supercells' structures, with our DFT code for their energies, our DFT code for the band edges and the permittivity, and pydefect 0.10.1 for the correction", "known_error": "This sort of defect wasn't checked systematically, but donors' levels deeper than 0.1 eV were 0.4 eV from measured ones on average, and anion vacancies' 0.6 eV, and localised holes were up to 0.8 eV too deep; formation energies were 0.5 eV off for Schottky and Frenkel pairs, nearly all in halides, and a like calculation of neutral oxygen vacancies was 0.8 eV off. All those tests but the oxygen vacancies' had VASP's energies for the supercells, and not our DFT code's. The cells weren't relaxed again in our DFT code, which would usually change the energies only slightly. A capture's relaxation and emission peak are more sensitive to that."}, "notes": ["O₂ is taken as no richer than at 1000 K and 1 bar, and all else is at 0 K.", "An electron that might trap itself beside it wasn't sought. Only the nearest neighbours are listed, so longer bonds may be left out. HSE06 often makes so wide a gap too narrow, by a few tenths of an eV or, in the widest, by over 2 eV, so levels may lie further from one edge or both than is given, and one just inside the true gap may be missed. The edges' error also passes into the formation energies of charged states, and of those with a shallow or localised carrier.", "The remaining notes are on the crystal's structure and ground state.", "The gap in r²SCAN is typically 20 to 30% too narrow, by our tests."], "caution": "Some of these results are doubtful; see the notes after them.", "values": {"host_band_gap_eV": 6.54, "stable_charges": [1, 0], "transition_levels": [{"charges": "+1/0", "above_valence_band_eV": 1.2, "below_conduction_band_eV": 5.35, "kind": "hole localised at the defect"}], "formation_energy_with_fermi_level_at_valence_band_top_eV": {"+1": 0.18, "0": 1.37, "-2": 15.03}, "formation_energy_with_fermi_level_in_mid_gap_eV": 1.37, "growth_for_these_energies": {"favours_the_defect": "most", "chemical_potentials_from_elements_at_0_K_eV": {"Si": 0.0, "Hf": -2.59}, "in_equilibrium_with": ["solid SiO₂ from the Materials Project", "solid SrHfSi₂O₇ from OQMD", "solid SrSiO₃ from the Materials Project"]}, "opposite_growth": {"chemical_potentials_from_elements_at_0_K_eV": {"Si": 0.0, "Hf": -2.58}, "in_equilibrium_with": ["solid SiO₂ from the Materials Project", "solid HfSiO₄ from the Materials Project"], "adds_to_formation_energy_eV": 0.02}, "unpaired_electrons": {"+1": 1, "0": 0}, "capture_of_a_carrier": {"charge_before": 1, "captures": "electron", "zero_phonon_line_eV": 5.35, "relaxation_energy_eV": 1.54, "mean_phonon_energy_meV": 80, "huang_rhys_factor": 19.2, "classical_barrier_to_nonradiative_capture_eV": 2.37, "emission_peak_if_radiative_eV": 3.81, "emission_width_at_300_K_eV": 0.86}}, "structure": {"cell": {"a": 6.622, "c": 10.036}, "sites": [["Sr", "2a", 0, 0, 0], ["Hf", "2c", "1/3", "2/3", 0], ["Si", "6k", 0.4333, 0.052, 0.25], ["O", "6k", 0.419, 0.2912, 0.25], ["O", "12l", 0.0877, 0.394, 0.1157]], "relaxed_in": "r²SCAN", "starting_structure": "a guess, made by putting other elements into another crystal's structure, and relaxing or resizing it with learned potentials"}, "ground_state": {"method": "r²SCAN", "program": "our DFT code", "energy_above_hull_meV_per_atom": 2, "magnetic_order": "none"}, "notes_on_the_results": {"notes": ["Charges from +2 to −2 were calculated, in a supercell of 84 atoms whose images lie 10.0 Å apart. There, at one mean-value k-point, away from Γ, VASP relaxed 14 defect structures with PBEsol, and then, with r²SCAN, the best at each charge that the defect held. A relaxation stops, often at its first step in the second functional, once it is predicted to gain under 4 meV more in the first or 8 meV in the second, and that gain is counted. One that runs out of steps may have up to 50 meV left. The size correction (after Kumagai and Oba) uses a static permittivity of 8.3.", "Aligned by the mean electrostatic potential, HSE06's valence-band top lies 0.81 eV below r²SCAN's, and its conduction-band bottom 0.33 eV above r²SCAN's, whose gap is 5.40 eV with the supercell's settings. These values leave out spin–orbit coupling, which hardly changes the ground state's gap. Unless it is said below, a deep level stays put while those edges move, so its depth changes by that edge's shift.", "The formation energies and levels are from single points in our DFT code with r²SCAN, at the same k-point, on the structures that VASP relaxed: the perfect cell's and the defect's at charges of +2, +1, 0 and −2, and also as the trapped hole distorts it. The elements' energies are our DFT code's too, as the chemical potentials are. The structures, the spins, the orbitals that decide which states count and the relaxation that follows a capture are VASP's. So are r²SCAN's own gap and band edges above, and the energy by which the perfect crystal traps a carrier, which therefore compares only roughly with the energies here.", "At the level (+1/0) the hole is localised on a single O (one with 2 Si and 1 Sr neighbours). Its energy is taken from the orbital that it empties, in the distorted cell with that orbital filled, since r²SCAN would spread it out, and moves with the valence-band top from r²SCAN to HSE06. No negative state was found to be stable in the gap (though the crossing (0/−2) lies only 0.28 eV inside the conduction band).", "At a charge of 0, it has 6 O at 1.82 Å, where Hf had 6 O at 2.08 Å. At a charge of +1 the defect has the localised hole. 79% of its orbital is on one O. The O's 2 bonds to Si, of 1.62 to 1.82 Å, lengthen by between 0.08 and 0.24 Å, and its bond to Sr, of 2.71 Å, lengthens by 0.23 Å.", "At a charge of −2 it or the atoms near it can rearrange, but the best such structure that was found misses being stable by 0.57 eV where it comes nearest: it has 3 O at 1.86 Å, where Hf had 6 O at 2.08 Å (of which 3 O are now 2.67 to 2.79 Å away), and 3 O atoms have moved 0.6 to 0.7 Å away from the defect's site.", "These energies put the crystal 2 meV per atom above its competing phases of other formulas, which is within the functional's error, so it is taken as level with them, which narrows the chemical potentials' range or fixes them.", "At a charge of +1 the defect can capture an electron from the conduction-band bottom, which frees 5.35 eV. The atoms then move, by 3.2 amu^½ Å in mass-weighted distance, and give 1.54 eV to phonons, so the emission peaks at 3.81 eV. Of that relaxation, 0.45 eV is the correction for the cell's size, mostly for the ions' polarisation beyond it. The motion and its forces are only those within the cell. By the forces that set off that motion, the phonons' mean energy is 80 meV, and so the Huang–Rhys factor is 19. That makes the band 0.83 eV wide at half its height in the cold, and 0.86 eV at 300 K. The two states' parabolas cross 2.4 eV up, which is the classical barrier to capture without light. Any error in HSE06's gap passes into these energies. Stiff modes rule the phonons' mean energy, so the Huang–Rhys factor is a lower bound. The electron is taken from its band's edge, though by this method it first traps itself in this crystal, by 0.17 eV, which would lower the zero-phonon line by as much. In our tests in GaN, this method's emission peaks were 0.15 to 0.9 eV too low.", "By this method a hole also traps itself in the perfect crystal, by 0.81 eV, so no more than the rest of its depth binds it to the defect."]}, "run_times": {"this_property": ["Our DFT code, r²SCAN single point (28 atoms, 48 k-points): 16 s on 4 vCPUs (Intel Xeon).", "Our DFT code, HSE06 single point with band energies (28 atoms, 18 k-points, bands at 1 k-point): 89 s on 16 vCPUs (Intel Xeon).", "Our DFT code, r²SCAN single point with band energies (28 atoms, 75 k-points, bands at 4 k-points): 23 s on 4 vCPUs (Intel Xeon).", "Our DFT code, r²SCAN DFPT Γ-point phonons, permittivity and Born charges with their ground state (28 atoms, 48 k-points, further k-points of its own for the field's response): 80 s on 16 vCPUs (AMD EPYC).", "pydefect, finite-size charge corrections, 20 runs: 2 to 6 s each on 4 vCPUs (AMD EPYC), summing to 58 s.", "Our DFT code, r²SCAN single point, 6 runs (84 atoms, 1 k-point): from 18 s to 1.7 min (spin-polarised, charged cell) on 4 vCPUs (Intel Xeon), summing to 5.1 min.", "Our DFT code, r²SCAN single point with band energies (28 atoms, 75 k-points, bands at 13 k-points): 53 s on 4 vCPUs (Intel Xeon).", "Its runs, timed or not, include those on the perfect crystal, and any on an element, but not those behind its hull of competing phases."]}}